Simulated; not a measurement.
{"formula": "ZrCl4", "space_group": "P2/c", "property": "relaxed structure and ground state", "method": {"name": "RPBE", "program": "dft", "in_general": "The crystal is relaxed with density functional theory in a plane-wave PAW code, using RPBE, a GGA functional, with spin. DFT starts from a learned potential's guess (PET-MAD or PET-OMat) where that lies near the starting structure, and from the starting structure too where the guess goes far. A few collinear magnetic orders are tried wherever a moment survives, and the relaxation keeps the starting symmetry unless such an order lowers it. All this is at 0 K, for perfectly ordered crystals, without zero-point energy, spin–orbit coupling, a Hubbard U or long-range dispersion forces.", "caveats": ["A structure of 1931 has it as cubic. This is the accepted monoclinic one, with chains of octahedra."]}, "caution": "Some of these results are doubtful; see the notes after them.", "structure": {"cell": {"a": 7.488, "b": 8.881, "c": 6.488, "beta": 106.66}, "sites": [["Zr", "2e", 0, 0.1419, 0.25], ["Cl", "4g", 0.1922, 0.0897, 0.9947], ["Cl", "4g", 0.2182, 0.3124, 0.455]], "relaxed_in": "RPBE", "starting_structure": "a measured one from the Crystallography Open Database", "before_relaxation": {"space_group": "P2/c", "cell": {"a": 6.361, "b": 7.407, "c": 6.256, "beta": 109.3}, "sites": [["Zr", "2e", 0, 0.1641, 0.25], ["Cl", "4g", 0.2263, 0.1076, 0.9978], ["Cl", "4g", 0.2552, 0.3629, 0.4795]]}}, "values": {"volume_Å3_per_atom": 41.33, "density_g_per_cm3": 1.87, "formation_energy_eV_per_atom": -1.826, "band_gap_eV": 3.76, "least_direct_gap_eV": 3.77, "magnetic_order": "none"}, "measured": ["Measured at an unlisted temperature: a = 6.361 Å, b = 7.407 Å, c = 6.256 Å and β = 109.30° (Krebs, Zeitschrift für anorganische und allgemeine Chemie 378, 263, 1970; COD 1537550). The relaxed volume is 48.6% larger. In the measured cell, the relaxed fractional coordinates put the farthest atom 0.44 Å from its measured place. One Zr atom's 6 nearest Cl in the measured crystal lie at a mean of 2.49 Å, and in the relaxed one the same atoms lie at a mean of 2.54 Å. Either the calculation or the measurement may be at fault, since published coordinates are often much less sure than the cell."], "notes_on_the_results": {"notes": ["Relaxed ZrCl₄: space group P2/c, 10 atoms in the primitive cell, 41.33 Å³ per atom, 1.87 g/cm³", "Neighbours: Zr has 6 Cl (2 at 2.34, 2 at 2.53 and 2 at 2.74 Å) [ZrCl₆ octahedron, uneven bonds, angles 78 to 100°]. Cl1 has 2 Zr at 2.53 and 2.74 Å (102° apart). Cl2 has 1 Zr at 2.34 Å.", "The strongest bonds, judged by their lengths, form chains, and the shortest contact between those is Cl–Cl at 4.65 Å.", "DFT ends in this structure from a learned potential's guess, which lay near the starting structure.", "Formation energy: −1.826 eV per atom, from hcp Zr (space group P6_3/mmc) and Cl₂ molecules.", "Magnetism: no moments survive from a start with parallel spins.", "Band gap (RPBE): 3.76 eV, indirect, from Γ to the zone-boundary point k = (0, 0.5, 0). The least direct gap is 3.77 eV, at the zone-boundary point k = (0, 0.5, 0). Here k is in the reciprocal axes of the conventional cell."], "on_the_method": {"caveats": ["Its layers, chains or molecules are all but unbound in this functional, so its volume probably depends on where the relaxation stopped."]}}, "run_times": {"this_calculation": ["RPBE single point (10 atoms, 36 k-points, spin-polarised): 6 s on 4 vCPUs (AMD EPYC).", "RPBE relaxation, 2 runs (10 atoms): 6 s (24 k-points, 2 steps) and 32 s (36 k-points, 19 steps) on 4 vCPUs (AMD EPYC).", "RPBE relaxation (10 atoms, 90 k-points, 2 steps): 5 s on 16 vCPUs (AMD EPYC).", "RPBE single point with band energies, 2 runs (10 atoms, 24 k-points): 8 s (bands at 29 k-points) and 13 s (bands at 79 k-points) on 4 vCPUs (AMD EPYC).", "Together these used 5.7 vCPU-minutes."]}}